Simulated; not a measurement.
{"series": "Ions by the loss of Cl from GeClₙ(NH2), in the gas", "what_changes": "the number of Cl ligands, n", "about": "These values are gathered from the members' own records, and the series may have further members that aren't given here. A pair of members is compared in the methods that have both. The methods disagree on it if two put it in opposite orders, each by more than any stated margin, and it's otherwise too close to tell if one is within that margin. Signs are counted likewise. A percentage is null where the mean size is within the margin. Agreement between methods doesn't show that they're right.", "quantities": [{"quantity": "the threshold at 0 K of dissociative attachment, with the electron on what is lost, in eV", "methods_and_checks": ["A threshold is the least energy that an electron has to bring for the parts at rest, with no barrier or resonance calculated, and a negative one means that the step gives out energy. Single points in PySCF, in a triple-zeta basis with diffuse functions (quadruple zeta for CCSD(T)), on ωB97X-D3(BJ) structures, with a shared spin–orbit shift and, unless the value is vertical, zero-point energy. A member may never have been made. Each ion has the lowest form that any start reached. Other isomers weren't searched for, and may lie lower. Thresholds of attachment aren't checked against measurements."], "members": [{"member": "e⁻ + GeCl(NH2) → Ge(NH2) + Cl⁻", "ωB97M-V": 0.61, "PBE0-D3(BJ)": 0.65, "r²SCAN-D4": 0.63, "B2GP-PLYP-D3(BJ)": 0.64, "CCSD(T)": 0.62}, {"member": "e⁻ + GeCl2(NH2) → GeCl(NH2) + Cl⁻", "ωB97M-V": -1.7, "PBE0-D3(BJ)": -1.47, "r²SCAN-D4": -1.43, "B2GP-PLYP-D3(BJ)": -1.61, "CCSD(T)": -1.66}, {"member": "e⁻ + GeCl3(NH2) → GeCl2(NH2) + Cl⁻", "ωB97M-V": 0.27, "PBE0-D3(BJ)": 0.27, "r²SCAN-D4": 0.17, "B2GP-PLYP-D3(BJ)": 0.33, "CCSD(T)": 0.39}], "agreement": {"margin": 0.05, "all methods": {"on_each_member's_sign": {"agree": 3, "disagree": 0}, "on_each_pair's_order": {"agree": 3, "disagree": 0}}, "PBE0-D3(BJ) against ωB97M-V": {"on_each_member's_sign": {"agree": 3, "disagree": 0}, "on_each_pair's_order": {"agree": 3, "disagree": 0}, "mean_difference": 0.09, "mean_absolute_difference_as_percent_of_the_mean_size": 10.5, "mean_absolute_difference_in_changes_between_members_as_percent_of_their_mean_size": 10.0}, "r²SCAN-D4 against ωB97M-V": {"on_each_member's_sign": {"agree": 3, "disagree": 0}, "on_each_pair's_order": {"agree": 3, "disagree": 0}, "mean_difference": 0.0633, "mean_absolute_difference_as_percent_of_the_mean_size": 15.1, "mean_absolute_difference_in_changes_between_members_as_percent_of_their_mean_size": 16.0}, "B2GP-PLYP-D3(BJ) against ωB97M-V": {"on_each_member's_sign": {"agree": 3, "disagree": 0}, "on_each_pair's_order": {"agree": 3, "disagree": 0}, "mean_difference": 0.06, "mean_absolute_difference_as_percent_of_the_mean_size": 7.0, "mean_absolute_difference_in_changes_between_members_as_percent_of_their_mean_size": 2.6}, "CCSD(T) against ωB97M-V": {"on_each_member's_sign": {"agree": 3, "disagree": 0}, "on_each_pair's_order": {"agree": 3, "disagree": 0}, "mean_difference": 0.0567, "mean_absolute_difference_as_percent_of_the_mean_size": 6.6, "mean_absolute_difference_in_changes_between_members_as_percent_of_their_mean_size": 4.8}}}, {"quantity": "the threshold at 0 K of dissociative ionisation, in eV", "methods_and_checks": ["A threshold is the least energy that an electron has to bring for the parts at rest, with no barrier or resonance calculated, and a negative one means that the step gives out energy. Single points in PySCF, in a triple-zeta basis with diffuse functions (quadruple zeta for CCSD(T)), on ωB97X-D3(BJ) structures, with a shared spin–orbit shift and, unless the value is vertical, zero-point energy. A member may never have been made. Each ion has the lowest form that any start reached. Other isomers weren't searched for, and may lie lower. The check that follows covers only the members that are marked as within it. On 16 measured thresholds of dissociative ionisation (of halomethanes, three hydrides and three carbonyls), ωB97M-V is off by a mean of 0.25 eV (2.1%), which passes the limit of 3% that was set beforehand, as do its trends."], "members": [{"member": "e⁻ + GeCl(NH2) → Ge(NH2)⁺ + Cl + 2 e⁻", "ωB97M-V": 10.95, "PBE0-D3(BJ)": 11.06, "r²SCAN-D4": 11.18, "B2GP-PLYP-D3(BJ)": 10.96, "CCSD(T)": 10.99}, {"member": "e⁻ + GeCl2(NH2) → GeCl(NH2)⁺ + Cl + 2 e⁻", "ωB97M-V": 11.4, "PBE0-D3(BJ)": 11.45, "r²SCAN-D4": 11.53, "B2GP-PLYP-D3(BJ)": 11.37, "CCSD(T)": 11.41}, {"member": "e⁻ + GeCl3(NH2) → GeCl2(NH2)⁺ + Cl + 2 e⁻", "ωB97M-V": 11.52, "PBE0-D3(BJ)": 11.51, "r²SCAN-D4": 11.55, "B2GP-PLYP-D3(BJ)": 11.47, "CCSD(T)": 11.53}], "agreement": {"margin": 0.05, "all methods": {"on_each_member's_sign": {"agree": 3, "disagree": 0}, "on_each_pair's_order": {"agree": 2, "disagree": 0, "too_close_to_tell": 1}}, "PBE0-D3(BJ) against ωB97M-V": {"on_each_member's_sign": {"agree": 3, "disagree": 0}, "on_each_pair's_order": {"agree": 3, "disagree": 0}, "mean_difference": 0.05, "mean_absolute_difference_as_percent_of_the_mean_size": 0.5, "mean_absolute_difference_in_changes_between_members_as_percent_of_their_mean_size": 21.1}, "r²SCAN-D4 against ωB97M-V": {"on_each_member's_sign": {"agree": 3, "disagree": 0}, "on_each_pair's_order": {"agree": 2, "disagree": 0, "too_close_to_tell": 1}, "mean_difference": 0.13, "mean_absolute_difference_as_percent_of_the_mean_size": 1.2, "mean_absolute_difference_in_changes_between_members_as_percent_of_their_mean_size": 35.1}, "B2GP-PLYP-D3(BJ) against ωB97M-V": {"on_each_member's_sign": {"agree": 3, "disagree": 0}, "on_each_pair's_order": {"agree": 3, "disagree": 0}, "mean_difference": -0.0233, "mean_absolute_difference_as_percent_of_the_mean_size": 0.3, "mean_absolute_difference_in_changes_between_members_as_percent_of_their_mean_size": 10.5}, "CCSD(T) against ωB97M-V": {"on_each_member's_sign": {"agree": 3, "disagree": 0}, "on_each_pair's_order": {"agree": 3, "disagree": 0}, "mean_difference": 0.02, "mean_absolute_difference_as_percent_of_the_mean_size": 0.2, "mean_absolute_difference_in_changes_between_members_as_percent_of_their_mean_size": 5.3}}}, {"quantity": "the threshold at 0 K of dissociative attachment, with the electron on what remains, in eV", "methods_and_checks": ["A threshold is the least energy that an electron has to bring for the parts at rest, with no barrier or resonance calculated, and a negative one means that the step gives out energy. Single points in PySCF, in a triple-zeta basis with diffuse functions (quadruple zeta for CCSD(T)), on ωB97X-D3(BJ) structures, with a shared spin–orbit shift and, unless the value is vertical, zero-point energy. A member may never have been made. Each ion has the lowest form that any start reached. Other isomers weren't searched for, and may lie lower. Thresholds of attachment aren't checked against measurements."], "members": [{"member": "e⁻ + GeCl(NH2) → Ge(NH2)⁻ + Cl", "ωB97M-V": 4.04, "PBE0-D3(BJ)": 3.89, "r²SCAN-D4": 3.86, "B2GP-PLYP-D3(BJ)": 3.99, "CCSD(T)": 3.91}, {"member": "e⁻ + GeCl2(NH2) → GeCl(NH2)⁻ + Cl", "ωB97M-V": 1.38, "PBE0-D3(BJ)": 1.48, "r²SCAN-D4": 1.54, "B2GP-PLYP-D3(BJ)": 1.41, "CCSD(T)": 1.35}, {"member": "e⁻ + GeCl3(NH2) → GeCl2(NH2)⁻ + Cl", "ωB97M-V": 0.71, "PBE0-D3(BJ)": 0.81, "r²SCAN-D4": 0.8, "B2GP-PLYP-D3(BJ)": 0.77, "CCSD(T)": 0.79}], "agreement": {"margin": 0.05, "all methods": {"on_each_member's_sign": {"agree": 3, "disagree": 0}, "on_each_pair's_order": {"agree": 3, "disagree": 0}}, "PBE0-D3(BJ) against ωB97M-V": {"on_each_member's_sign": {"agree": 3, "disagree": 0}, "on_each_pair's_order": {"agree": 3, "disagree": 0}, "mean_difference": 0.0167, "mean_absolute_difference_as_percent_of_the_mean_size": 5.7, "mean_absolute_difference_in_changes_between_members_as_percent_of_their_mean_size": 7.5}, "r²SCAN-D4 against ωB97M-V": {"on_each_member's_sign": {"agree": 3, "disagree": 0}, "on_each_pair's_order": {"agree": 3, "disagree": 0}, "mean_difference": 0.0233, "mean_absolute_difference_as_percent_of_the_mean_size": 7.0, "mean_absolute_difference_in_changes_between_members_as_percent_of_their_mean_size": 10.2}, "B2GP-PLYP-D3(BJ) against ωB97M-V": {"on_each_member's_sign": {"agree": 3, "disagree": 0}, "on_each_pair's_order": {"agree": 3, "disagree": 0}, "mean_difference": 0.0133, "mean_absolute_difference_as_percent_of_the_mean_size": 2.3, "mean_absolute_difference_in_changes_between_members_as_percent_of_their_mean_size": 3.3}, "CCSD(T) against ωB97M-V": {"on_each_member's_sign": {"agree": 3, "disagree": 0}, "on_each_pair's_order": {"agree": 3, "disagree": 0}, "mean_difference": -0.0267, "mean_absolute_difference_as_percent_of_the_mean_size": 3.9, "mean_absolute_difference_in_changes_between_members_as_percent_of_their_mean_size": 6.3}}}]}